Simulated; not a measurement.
{"formula": "Rb6H2I3Br", "space_group": "C2/m", "property": "Bader charges", "method": {"name": "r²SCAN+rVV10, with Bader's analysis of the density", "program": "our DFT code", "known_error": "In our tests on over 100 crystals, our DFT code's and VASP's mean charges of an element differed by 0.01 e in the median, and by about 0.3 e at most, in perchlorates, where our DFT code's match a calculation with all the electrons."}, "notes": ["A Bader charge is not an oxidation state: in a salt it's usually smaller, and in an alloy it also counts how the atoms share the space.", "Our own script averages the atoms' charges, and gives any maximum of the density on a bond between two like atoms of a non-metal or metalloid to those atoms.", "The values leave out spin–orbit coupling.", "The remaining notes are on the crystal's structure and ground state.", "The gap in r²SCAN+rVV10 is typically 20 to 30% too narrow, by our tests."], "structure": {"cell": {"a": 8.349, "b": 14.417, "c": 8.442, "beta": 109.37}, "sites": [["Rb", "4i", 0.2163, 0, 0.2072], ["Rb", "8j", 0.2465, 0.3236, 0.2156], ["H", "4g", 0, 0.1675, 0], ["I", "2c", 0, 0, 0.5], ["I", "4h", 0, 0.3415, 0.5], ["Br", "2b", 0, 0.5, 0]], "relaxed_in": "r²SCAN+rVV10", "starting_structure": "a calculated one from the Alexandria database"}, "values": {"mean_charges_e": {"Rb": 0.81, "H": -0.79, "I": -0.81, "Br": -0.84}, "mean_basin_volumes_Å3": {"Rb": 31.6, "H": 27.4, "I": 60.7, "Br": 47.7}}, "ground_state": {"method": "r²SCAN+rVV10", "program": "our DFT code", "energy_above_hull_meV_per_atom": 38, "magnetic_order": "none"}, "run_times": {"this_property": ["Our DFT code, r²SCAN+rVV10 single point with Bader charges (12 atoms, 84 k-points): 15 s on 16 vCPUs (Intel Xeon)."]}}